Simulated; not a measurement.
{"formula": "Cu2CdSiTeSe3", "space_group": "Cm", "property": "point defect", "of": {"defect": "F on Se's site", "site": ["Se", "4b", 0.3576, 0.2779, 0.2237]}, "method": {"name": "DD-RSH-CAM supercell at one k-point, with the atoms held where r²SCAN left them after a search in PBEsol, and corrected for its size", "program": "VASP 6.6.1, with our DFT code for the band gap and the permittivities, and pydefect 0.10.1 for the correction", "known_error": "Seventeen donors' levels were 0.19 eV from measured ones on average, but the six deeper than 0.1 eV were 0.4 off and the worst 1.7."}, "notes": ["Charges from +1 to −1 were calculated, in a supercell of 48 atoms whose images lie 10.7 Å apart. There, at one mean-value k-point, away from Γ, VASP relaxed twelve defect structures with PBEsol, and then, with r²SCAN, the best at each charge that the defect held. A relaxation stops, often at its first step in the second functional, once it is predicted to gain under 4 meV more in the first or 8 meV in the second, and that gain is counted. One that runs out of steps may have up to 50 meV left. The size correction (after Kumagai and Oba) uses a static permittivity of 11.2 to 12.0 by axis. Of two sites it is on the one that is lowest at a charge of +1, by 0.08 eV in PBEsol. Its other charges were started only there, and on another site its levels may differ.", "VASP then ran DD-RSH-CAM on four of the defect's structures and on the perfect cell, with the atoms held. Those are the states that were stable in r²SCAN or might become so, and the hybrid hasn't tested any other charge. The valence-band top is the perfect cell's highest level, moved by r²SCAN's step from its k-point to the true top, and the gap of 1.8 eV is DD-RSH-CAM's by our DFT code. These values leave out spin–orbit coupling, which narrows the ground state's gap by 0.06 eV. DD-RSH-CAM's share of exact exchange falls from 100% at short range to 11% at long range, which is the inverse of the crystal's electronic permittivity, and is half way between at 0.4 Å. In our tests DD-RSH-CAM gives Cu₂O its measured gap, but makes those of CuCl, CuBr and CuI 0.5 to 0.8 eV too wide.", "Only the nearest neighbours are listed, so longer bonds may be left out.", "A shallow level's depth isn't the hybrid's own, since the model takes its mass and permittivity from the study in r²SCAN.", "The remaining notes are on the crystal's structure and ground state.", "r²SCAN puts Cu's and Ag's filled d levels too high, so such a compound's gap is typically 0.6 to 1.1 eV too narrow, and can close."], "caution": "Some of these results are doubtful; see the notes after them.", "values": {"host_band_gap_eV": 1.78, "stable_charges": [1, 0], "transition_levels": [{"charges": "+1/0", "above_valence_band_eV": 1.77, "below_conduction_band_eV": 0.01, "kind": "shallow donor"}]}, "structure": {"cell": {"a": 8.287, "b": 8.237, "c": 6.878, "beta": 126.03}, "sites": [["Cu", "4b", 0, 0.2373, 0], ["Cd", "2a", 0.4943, 0, 0.4776], ["Si", "2a", 0.9767, 0, 0.4798], ["Te", "2a", 0.3524, 0, 0.7599], ["Se", "2a", 0.8913, 0, 0.7448], ["Se", "4b", 0.3576, 0.2779, 0.2237]], "relaxed_in": "r²SCAN", "starting_structure": "a calculated one from the Open Quantum Materials Database"}, "ground_state": {"method": "r²SCAN", "program": "our DFT code", "energy_above_hull_meV_per_atom": 21, "magnetic_order": "none"}, "notes_on_the_results": {"notes": ["As the Fermi level rises through the gap, the defect's charge goes from +1 to 0. (+1/0) is shallow: no deeper state of its electron was found, and a hydrogen-like model with a calculated band mass of 0.13 free-electron masses binds it by roughly 0.013 eV. No negative state was found to be stable in the gap (though the crossing (+1/−1) lies only 0.14 eV inside the conduction band).", "Counting from the valence-band top, the study from r²SCAN's energies, in HSE06's gap of 1.4 eV, has (+1/0) shallow, about 0.013 eV from the conduction-band bottom by a hydrogen-like model.", "At a charge of +1, it has 1 Si at 1.61 Å, where Se had 1 Si at 2.32 Å, 2 Cu at 2.43 Å and 1 Cd at 2.69 Å (of which 2 Cu are now 3.49 to 3.64 Å away and 1 Cd is now 3.57 Å away), and lies 0.8 Å off the site, and 2 Cu atoms have moved 0.6 to 0.7 Å away from the defect's site.", "At a charge of +1, DD-RSH-CAM leaves a force of 0.8 eV/Å, net of any in the perfect cell, on an atom, so that state might gain up to some tenths of an eV by relaxing.", "These further numbers aren't settled. Another state at a charge of 0 isn't counted, since some of the charge is in a band. If it is counted, then by DD-RSH-CAM's own states, at +1, 0 and −1, (+1/0) lies 0.50 eV inside the conduction band. The energy of so spread an electron depends on the cell. At its one k-point, the perfect crystal's lowest empty level lies 0.79 eV above the conduction-band bottom, and the electron gains up to 0.20 eV by exchange with itself."]}, "run_times": {"this_property": ["Our DFT code, r²SCAN DFPT permittivity and Born charges with their ground state (8 atoms, 200 k-points, further k-points of its own for the field's response): 1.9 min on 16 vCPUs (AMD EPYC).", "Our DFT code, RPA@r²SCAN dielectric matrix at one q-point with its ground state (8 atoms, 4 k-points, 792 empty bands, 150 eV screening cutoff): 29 s on 16 vCPUs (AMD EPYC).", "Our DFT code, DD-RSH-CAM single point (8 atoms, 75 k-points): 93 s on 16 vCPUs (AMD EPYC).", "Our DFT code, DD-RSH-CAM's screened stand-in single point with band energies (8 atoms, 75 k-points, bands at 3 k-points): 3.9 min on 16 vCPUs (Intel Xeon Platinum 8259CL).", "Our DFT code, r²SCAN single point (8 atoms, 60 k-points): 6 s on 4 vCPUs (AMD EPYC 9R45).", "Our DFT code, HSE06 single point with band energies (8 atoms, 75 k-points, bands at 3 k-points): 87 s on 16 vCPUs (Intel Xeon 6975P-C).", "Our DFT code, r²SCAN single point with band energies (8 atoms, 5×5×5 k-mesh, bands at 4 k-points): 13 s on 4 vCPUs (Intel Xeon 6975P-C).", "Our DFT code, r²SCAN DFPT Γ-point phonons, permittivity and Born charges with their ground state (8 atoms, 200 k-points, further k-points of its own for the field's response): 3.0 min on 16 vCPUs (AMD EPYC).", "pydefect, finite-size charge corrections, 13 runs: 2 to 3 s each on 4 vCPUs (AMD EPYC), summing to 32 s.", "Its runs, timed or not, include those on the perfect crystal, and the semilocal search for the defect's structures."]}}